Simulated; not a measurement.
{"formula": "RbNa2TmF6", "space_group": "R3", "property": "point defect", "of": {"defect": "Tm vacancy"}, "method": {"name": "r²SCAN supercell at one k-point, searched from several starting structures in PBEsol, corrected for its size, and set against HSE06's band edges", "program": "VASP 6.6.1, with our DFT code for the band edges and the permittivity, and pydefect 0.10.1 for the correction"}, "notes": ["Charges from +1 to −3 were calculated, in a supercell of 60 atoms whose images lie 10.5 Å apart. There, at one mean-value k-point, away from Γ, VASP relaxed 19 defect structures with PBEsol, and then, with r²SCAN, the best at each charge that the defect held. A relaxation stops, often at its first step in the second functional, once it is predicted to gain under 4 meV more in the first or 8 meV in the second, and that gain is counted. One that runs out of steps may have up to 50 meV left. The size correction (after Kumagai and Oba) uses a static permittivity of 4.9 to 5.9 by axis.", "Only the nearest neighbours are listed, so longer bonds may be left out.", "The remaining notes are on the crystal's structure and ground state.", "Tm is calculated as trivalent, with its 4f electrons held in the core, so their moment and levels are left out. Its PAW file is pslibrary's, regenerated with an added f projector that was set by agreement with VASP.", "Tm's empty 4f level may really lie below the conduction band, and narrow the gap.", "The gap in r²SCAN is usually too narrow, unless a real 4f level lies inside it."], "caution": "Some of these results are doubtful; see the notes after them.", "values": {"stable_charges": null, "transition_levels": null, "formation_energy_with_fermi_level_at_valence_band_top_eV": null, "formation_energy_with_fermi_level_in_mid_gap_eV": null}, "structure": {"cell": {"a": 5.939, "c": 15.835}, "sites": [["Rb", "3a", 0, 0, 0], ["Na", "3a", 0, 0, 0.2176], ["Na", "3a", 0, 0, 0.7309], ["Tm", "3a", 0, 0, 0.5267], ["F", "9b", 0.0112, 0.3436, 0.1335], ["F", "9b", 0.1182, 0.7482, 0.2845]], "relaxed_in": "r²SCAN", "starting_structure": "a calculated one from the Alexandria database"}, "ground_state": {"method": "r²SCAN", "program": "our DFT code", "energy_above_hull_meV_per_atom": 58, "magnetic_order_without_4f_moments": "none"}, "notes_on_the_results": {"notes": ["The band edges are HSE06's, by our DFT code, 8.5 eV apart. Aligned by the mean electrostatic potential, HSE06's valence-band top lies 1.05 eV below r²SCAN's, and its conduction-band bottom 0.28 eV above r²SCAN's, whose gap is 7.19 eV with the supercell's settings. The 4f electrons of Tm are held in the core, so any band edge, level or trapping that they would bring is left out. Unless it is said below, a deep level stays put while those edges move, so its depth changes by that edge's shift.", "The defect's levels aren't settled, since at a charge of −1 a run didn't finish or didn't settle, and at a charge of −3 the whole cell rearranged. Started from the same rearrangement, the perfect supercell gains nothing that matters in PBEsol, so the rearrangement is the defect's own, and reaches too far for this cell.", "The study goes on without counting those runs of the defect, so none of the numbers below is settled. That leaves no calculated state at a charge of −3, though one there may be stable. It may lie far lower, so any formation energy below may be far too high, and any charge beyond those that were calculated is a guess. As the Fermi level rises through the gap, the defect's charge goes from 0 to −1. (0/−1) lies 0.85 eV above the valence-band top and 7.68 eV below the conduction-band bottom. At a charge of 0 the hole has a wide orbital made of the band's own states, so that hole's energy is counted from the valence-band top, and moves with it from r²SCAN to HSE06.", "At a charge of −1, one F atom nearby moves 1.6 Å away from the site, and then has 2 Na at 2.16 to 2.21 Å, 1 Tm at 2.25 Å and 2 Rb at 3.00 to 3.05 Å, while 2 other F atoms move 1.5 to 1.6 Å. At a charge of 0, with one unpaired electron and 51% of the atoms' spin on two F, one F atom nearby moves 1.6 Å away from the site, and then has 2 Na at 2.18 to 2.23 Å, 1 Tm at 2.24 Å, 3 F at 2.62 to 2.65 Å and 2 Rb at 2.95 to 3.07 Å, while 2 other F atoms move 1.4 to 1.6 Å, and two F have formed a bond of 1.67 Å.", "Formation energy, not settled: 1.29 eV with the Fermi level in mid-gap (4.71 eV at the valence-band top and −2.97 eV at the conduction-band bottom), under the conditions of growth that favour the defect most, with a chemical potential, counted from the element at 0 K, of −15.19 eV for Tm, in equilibrium with F₂ gas at 1000 K and 1 bar, solid NaF from the Materials Project and solid NaTmF₄ (structure by analogy). Under the conditions that favour it least, it costs 14.44 eV more. Where the energy is below zero, the defect would form until it had moved the Fermi level. These energies put the crystal 58 meV per atom above its competing phases of other formulas, so it is taken as level with them, which narrows the chemical potentials' range or fixes them.", "At a charge of 0 the defect can capture an electron from the conduction-band bottom, which frees 7.68 eV. Its luminescence isn't settled, since its levels aren't, so these numbers are only for information. The atoms then move, by 3.5 amu^½ Å in mass-weighted distance, and give 0.84 eV to phonons, so the emission peaks at 6.84 eV. Of that relaxation, 0.54 eV is the correction for the cell's size, mostly for the ions' polarisation beyond it. The motion and its forces are only those within the cell. By the forces that set off that motion, the phonons' mean energy is 32 meV, and so the Huang–Rhys factor is 26. That makes the band 0.39 eV wide at half its height in the cold, and 0.52 eV at 300 K. The two states' parabolas cross 13.9 eV up, which is the classical barrier to capture without light. Any error in HSE06's gap passes into these energies.", "At a charge of +1, −1 and −3 at least one starting structure didn't settle, or rearranged the whole cell, and is left out. At a charge of −1 or above, the vacancy's holes can bond the anions around it in many ways. So further starting structures brought those anions together, or moved one towards the empty site. The most promising new structures, if any, were also relaxed in r²SCAN, and count where it finds them clearly lower. A still lower one isn't ruled out. Not every starting structure settled in the search for a distortion that traps a hole at a charge of −1, so a lower state at a charge of 0 may have been missed.", "These further numbers aren't settled. A state at a charge of −3 isn't counted, since the whole cell rearranged. If it is counted, then by r²SCAN's own states, at 0, −1 and −3, (−1/−3) lies 2.77 eV above the valence-band top. The formation energy in mid-gap is then −1.69 eV, under the conditions of growth that favour the defect most. At a charge of 0 the search for a trapped hole found one that is bound by 3.04 eV, but its level reached the gap's other edge, where this method can't follow it. The distortion that traps the hole costs 0.66 eV, so that its light would peak at 4.82 eV."], "on_the_method": {"known_error": "This sort of defect wasn't checked systematically, but donors' levels deeper than 0.1 eV were 0.4 eV from measured ones on average, and anion vacancies' 0.6 eV; formation energies were 0.5 eV off for Schottky and Frenkel pairs, nearly all in halides, and a like calculation of neutral oxygen vacancies was 0.8 eV off."}}, "run_times": {"this_property": ["Our DFT code, r²SCAN single point (10 atoms, 4×4×4 k-mesh): 9 s on 4 vCPUs (Intel Xeon).", "Our DFT code, HSE06 single point with band energies (10 atoms, 50 k-points, bands at 1 k-point): 34 s on 16 vCPUs (Intel Xeon).", "Our DFT code, r²SCAN single point with band energies (10 atoms, 5×5×5 k-mesh, bands at 4 k-points): 14 s on 4 vCPUs (Intel Xeon).", "Our DFT code, r²SCAN DFPT Γ-point phonons, permittivity and Born charges with their ground state (10 atoms, 4×4×4 k-mesh): 2.7 min on 16 vCPUs (Intel Xeon).", "pydefect, finite-size charge corrections, 22 runs: 2 to 3 s each on 4 vCPUs, summing to 50 s.", "Its runs, timed or not, include those on the perfect crystal, and any on an element, but not those behind its hull of competing phases."]}}